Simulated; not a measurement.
{"formula": "La2Zn2Al3", "space_group": "C2/m", "property": "electric field gradients and quadrupole couplings", "method": {"name": "r²SCAN", "program": "dft", "known_error": "In our tests on 74 crystals, 83 quadrupole couplings of various elements lay typically 10% from the measured ones, and within 25% four times in five, though small ones can be far off."}, "notes": ["The gradients are for atoms at rest. Vzz is the tensor's principal value of largest size. A coupling is the size of eQVzz/h, for the isotope's tabulated quadrupole moment Q (Stone, IAEA, INDC(NDS)-0833, 2021). A site's number counts its element's sites in the structure's order."], "caution": "Some of these results are doubtful; see the notes after them.", "structure": {"cell": {"a": 10.955, "b": 4.472, "c": 6.853, "beta": 113.57}, "sites": [["La", "4i", 0.3437, 0, 0.2222], ["Zn", "4i", 0.3517, 0, 0.7302], ["Al", "2a", 0, 0, 0], ["Al", "4i", 0.0934, 0, 0.4214]], "relaxed_in": "r²SCAN", "starting_structure": "a calculated one from the Alexandria database"}, "values": {"sites": {"La": {"Vzz_1e21_V_per_m2": 5.3, "asymmetry": 0.3, "isotope": "139La", "quadrupole_coupling_size_MHz": 26.4, "highest_NQR_line_MHz": 5.61}, "Zn": {"Vzz_1e21_V_per_m2": -2.83, "asymmetry": 0.91, "isotope": "67Zn", "quadrupole_coupling_size_MHz": 8.36, "highest_NQR_line_MHz": 2.25}, "Al1": {"Vzz_1e21_V_per_m2": -2.32, "asymmetry": 0.82, "Vzz_axis": "at 58° to its shortest bond (to Al)", "isotope": "27Al", "quadrupole_coupling_size_MHz": 8.22, "highest_NQR_line_MHz": 2.24}, "Al2": {"Vzz_1e21_V_per_m2": -0.98, "asymmetry": 0.55, "Vzz_axis": "along b", "isotope": "27Al", "quadrupole_coupling_size_MHz": 3.49, "highest_NQR_line_MHz": 0.994}}}, "ground_state": {"method": "r²SCAN", "program": "dft", "energy_above_hull_meV_per_atom": 65, "magnetic_order": "none"}, "notes_on_the_results": {"notes": ["By Löwdin's projections, Al1's p orbital along the axis of Vzz holds 0.92 electrons, and the two across it 0.85 each on average; Al2's p orbital along the axis of Vzz holds 0.95 electrons, and the two across it 0.82 each on average. These counts move charge from anions to cations, so they compare only between sites with like neighbours, and to about 0.03 electron. In our tests an imbalance of under 0.2 electron followed the gradient poorly.", "At La and Zn, a coarser mesh of k-points may change the gradient by up to a quarter, or by 0.04 × 10²¹ V/m² where it is small.", "Where the asymmetry is near 1, Vzz's sign and axis say little."]}, "run_times": {"this_property": ["r²SCAN single point with electric field gradients, 2 runs (7 atoms): 11 s (1,200 k-points) and 21 s (2,800 k-points) on 16 vCPUs (AMD EPYC).", "r²SCAN single point (7 atoms, 576 k-points): 9 s on 16 vCPUs (AMD EPYC).", "Together these used 11 vCPU-minutes."]}}